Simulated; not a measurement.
{"formula": "MgHf2Ga2", "space_group": "P4/mbm", "property": "plasma frequency and Fermi velocity", "method": {"name": "r²SCAN", "program": "The DFT code and BoltzTraP2 26.3.1", "known_error": "In our tests on 28 metals, its plasma frequencies missed the measured ones by 13% in the median and were mostly too high, most of all in the magnets Fe and FeSn, at 1.7 and 2.6 times the measured."}, "notes": ["BoltzTraP2 interpolated the bands from 288 irreducible k-points. The sums over the Fermi surface are at 300 K, without spin–orbit coupling. The plasma frequency is Drude's, unscreened. All electrons are taken to have one mean free path λ, which isn't calculated. Correlations that make electrons heavier are left out."], "values": {"plasma_frequency_eV": 2.36, "rms_fermi_velocity_1e5_m_per_s": 3.45, "resistivity_times_mean_free_path_1e-16_ohm_m2": 32.7, "lowest_plasma_frequency_eV": 2.34, "highest_plasma_frequency_eV": 2.4, "resistivity_times_mean_free_path_along_best_axis_1e-16_ohm_m2": 31.6, "resistivity_times_mean_free_path_along_worst_axis_1e-16_ohm_m2": 33.3}, "structure": {"cell": {"a": 6.973, "c": 3.838}, "sites": [["Mg", "2a", 0, 0, 0], ["Hf", "4h", 0.1766, 0.6766, 0.5], ["Ga", "4g", 0.3754, 0.8754, 0]], "relaxed_in": "r²SCAN", "starting_structure": "a calculated one from the Alexandria database"}, "ground_state": {"method": "r²SCAN", "program": "dft", "energy_above_hull_meV_per_atom": 38, "magnetic_order": "none"}, "notes_on_the_results": {"notes": ["The plasma frequency is 2.34 eV in the ab plane and 2.40 along c, with a root mean square of 2.36. On their own k-mesh, these sums have 0.33 states per eV and atom at the Fermi level.", "The resistivity times λ is 33.3 × 10⁻¹⁶ Ω m² in the ab plane and 31.6 along c, with a harmonic mean of 32.7."]}, "run_times": {"this_property": ["r²SCAN single point with band energies (10 atoms, 224 k-points, bands at 54 k-points): 21 s on 4 vCPUs (Intel Xeon).", "r²SCAN single point with band energies, 4 runs (10 atoms, 224 k-points): from 6 s (bands at 120 k-points) to 14 s (bands at 320 k-points) on 16 vCPUs, summing to 41 s.", "BoltzTraP2, band interpolation and Boltzmann transport, 3 runs (10 atoms, 6 bands): from 3 s (54 irreducible k-points) to 5 s (288 irreducible k-points) on 4 vCPUs (AMD EPYC), summing to 11 s.", "Together these used 13 vCPU-minutes."]}}